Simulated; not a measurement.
{"formula": "Ti2VCl6", "space_group": "C2/m", "property": "Bader charges", "method": {"name": "r²SCAN+U+rVV10 (U = 1.4 eV on Ti and 1 eV on V), with Bader's analysis of the density", "program": "our DFT code", "known_error": "In our tests on over 100 crystals, our DFT code's and VASP's mean charges of an element differed by 0.01 e in the median, and by about 0.3 e at most, in perchlorates, where our DFT code's match a calculation with all the electrons."}, "notes": ["A Bader charge is not an oxidation state: in a salt it's usually smaller, and in an alloy it also counts how the atoms share the space.", "Our own script averages the atoms' charges, and gives any maximum of the density on a bond between two like atoms of a non-metal or metalloid to those atoms.", "The remaining notes are on the crystal's structure and ground state.", "In our tests on five chlorides and bromides, the gap in r²SCAN with a U was up to 1.5 eV too narrow.", "r²SCAN+U+rVV10 can choose the wrong magnetic order, or give one to a crystal that really has none."], "caution": "The crystal's structure or ground state is in some doubt; see the notes after the results.", "structure": {"cell": {"a": 13.153, "b": 3.684, "c": 8.611, "beta": 104.17}, "sites": [["Ti", "4i", 0.3338, 0, 0.6689], ["V", "2a", 0, 0, 0], ["Cl", "4i", 0.0285, 0, 0.2975], ["Cl", "4i", 0.3033, 0, 0.3635], ["Cl", "4i", 0.3679, 0, 0.9745]], "relaxed_in": "r²SCAN+U+rVV10 (U = 1.4 eV on Ti and 1 eV on V)", "starting_structure": "a calculated one from the Alexandria database"}, "values": {"mean_charges_e": {"Ti": 1.54, "V": 1.44, "Cl": -0.75}, "mean_basin_volumes_Å3": {"Ti": 11.6, "V": 11.3, "Cl": 27.9}}, "ground_state": {"method": "r²SCAN+U+rVV10", "program": "our DFT code", "energy_above_hull_meV_per_atom": 1, "magnetic_order": "antiferromagnetic"}, "notes_on_the_results": {"notes": ["The remaining notes are on the crystal's structure and ground state.", "The crystal's relaxation moved far from the starting structure."]}, "run_times": {"this_property": ["Our DFT code, r²SCAN+U+rVV10 single point with Bader charges (18 atoms, 120 k-points, spin-polarised): 62 s on 16 vCPUs (Intel Xeon)."]}}